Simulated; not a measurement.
{"formula": "C2H8Li2N8O8", "space_group": "C2/c", "property": "refractive index and optical absorption", "method": {"name": "r²SCAN+rVV10 by independent particles, moved to HSE06's gap, without excitons, local fields, phonons or spin–orbit coupling", "program": "dft", "known_error": "In our tests on 54 crystals with direct gaps over 1.2 eV, it missed the refractive index measured below the gap by 3% on average, while Abbe numbers were about a quarter too high, and absorption near the edge was often only half the measured."}, "notes": ["Local fields would lower the index and the absorption most for light polarised perpendicular to its chains.", "The onsets share the error of HSE06's gap. In our tests on 150 semiconductors to which it gave 1 to 4 eV, HSE06 missed the measured gap by 0.3 eV on average, and was up to about 1 eV too narrow in ionic ones.", "Coordinates of k are in the reciprocal axes of the conventional cell.", "The remaining notes are on the crystal's structure and ground state.", "The gap in r²SCAN+rVV10 is typically 20 to 30% too narrow, by our tests."], "values": {"refractive_index_at_long_wavelengths": 1.87, "electronic_permittivity": 3.51, "refractive_index_at_589_nm": 2.03, "refractive_index_at_589_nm_by_polarisation": {"at 43° from c": 1.52, "along b": 1.96, "at 31° from a": 2.5}, "birefringence_at_long_wavelengths": 0.747, "birefringence_at_589_nm": 0.983, "abbe_number": null, "onset_of_direct_absorption_at_1_per_μm_eV": 2.47, "onset_above_band_gap_eV": 0.09, "onset_of_direct_absorption_at_10_per_μm_eV": 3.12, "direct_absorption_at_589_nm_per_μm": 0, "efficiency_of_an_ideal_solar_cell_0.5_μm_thick_by_direct_absorption_percent": 12.5}, "structure": {"cell": {"a": 6.087, "b": 14.626, "c": 11.229, "beta": 101.27}, "sites": [["Li", "8f", 0.0833, 0.0284, 0.1339], ["C", "8f", 0.16, 0.2395, 0.188], ["O", "8f", 0.0934, 0.0892, 0.5404], ["O", "8f", 0.1047, 0.2999, 0.5497], ["O", "8f", 0.1148, 0.4017, 0.8943], ["O", "8f", 0.2241, 0.0097, 0.8147], ["N", "8f", 0.0615, 0.3196, 0.9048], ["N", "8f", 0.0764, 0.1597, 0.216], ["N", "8f", 0.0807, 0.321, 0.2208], ["N", "8f", 0.1672, 0.2483, 0.8711], ["H", "8f", 0.0079, 0.1372, 0.5708], ["H", "8f", 0.1463, 0.4722, 0.6515], ["H", "8f", 0.2186, 0.1215, 0.5169], ["H", "8f", 0.2141, 0.4285, 0.1883]], "relaxed_in": "r²SCAN+rVV10", "starting_structure": "a measured one from the Crystallography Open Database"}, "ground_state": {"method": "r²SCAN+rVV10", "program": "dft", "energy_above_hull_meV_per_atom": 416, "magnetic_order": "none"}, "notes_on_the_results": {"notes": ["Every transition is moved up by 0.83 eV, which makes the least direct gap 2.45 eV, as in HSE06. The band gap in HSE06 is 2.38 eV, and without phonons nothing is absorbed between the two.", "The transition across r²SCAN+rVV10's least direct gap, at the zone-boundary point k = (0.5, 0.5, −0.5), is forbidden or nearly so: its Kane energy 2|p|²/m is under 0.01 eV. The first transition at that point whose mean Kane energy is 1 eV or more lies 0.69 eV higher.", "Some polarisation reaches 1 per μm at 2.46 eV, and at 2.60 eV all of them do, a spread of 0.14 eV. The first polarisation lies along b and the last nearly perpendicular to the bc plane, 90° apart.", "Up to 9 eV, the mean ε₂, smoothed, has 5 peaks, of which the lowest in energy and the most prominent are 4.1 at 3.6 eV, 1.6 at 4.9 eV, 1.9 at 7.2 eV and 0.86 at 8.0 eV.", "The mean index rises by 0.2518 from 656 to 486 nm, for an Abbe number of 4.1, which doesn't count, since the crystal absorbs at or near those wavelengths.", "Sunlight (AM1.5G) offers 7.7 mA/cm² above the band gap of 2.38 eV, of which a film 500 nm thick on a mirror, with no reflection at its front, absorbs 6.5 by direct transitions. With only the radiative loss of a perfect absorber with that gap, a film's efficiency would be 12.5%."]}, "run_times": {"this_property": ["HSE06 single point with band energies (56 atoms, 24 k-points, bands at 3 k-points): 42 s on 32 vCPUs (AMD EPYC).", "r²SCAN+rVV10 single point with independent-particle optics, 2 runs (56 atoms, 45 k-points): 31 s (1 k-point for the optics, 71 empty bands) and 11 min (126 empty bands) on 16 vCPUs (AMD EPYC).", "Together these used 3.4 vCPU-hours."]}}